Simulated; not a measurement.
{"formula": "Ti6ZnIn", "space_group": "Pm-3", "property": "relaxed structure and formation energy", "method": {"name": "r²SCAN", "program": "dft", "known_error": "On alloys and other crystals with few anions or none in our tests, it missed measured formation enthalpies by 0.05 eV per atom and volumes by 1.5% on average. Its competing phases and elements may have used one too. Put on one zero, their energies agreed within 0.13 meV per atom in nine of ten, but about one magnetic run in fifty ended in another state."}, "notes": ["A learned potential took the relaxation's first steps, and DFT finished it. No distortion of lower symmetry was looked for, except any that an order of spins or orbitals brings, so the crystal may be unstable against one.", "The hull is built from a list of measured and predicted phases of these elements, in the same method. Most of those were relaxed by a learned potential and then loosely by DFT, which in a few left the potential's cell as it was.", "In our tests the cohesive energies of 22 transition metals missed by 0.4 eV per atom on average, and a compound carries its elements' errors in proportion.", "The states at the Fermi level are averaged over about 0.1 eV.", "The formation energy is relative to ω-Ti (lower in r²SCAN than its usual form), hcp Zn and tetragonal In.", "Our list of phases has no other structure of this formula, so none was compared."], "caution": "Some of these results are doubtful; see the notes after them.", "values": {"formation_energy_eV_per_atom": -0.138, "energy_above_hull_meV_per_atom": 28, "cohesive_energy_eV_per_atom": 4.14, "band_gap_eV": 0.0, "states_at_fermi_level_per_eV_per_atom": 0.55, "unenhanced_sommerfeld_coefficient_mJ_per_K2_per_mol_of_atoms": 1.31, "density_g_per_cm3": 5.69, "volume_Å3_per_atom": 17.05, "magnetic_order": "antiferromagnetic", "kind_of_order_is_decided_in_this_method": true, "net_moment_μB_per_formula_unit": 0.0, "dimensions_of_bonding": 3, "is_polar": false, "nearest_neighbours_Å": {"Ti–Ti": 2.52, "Ti–Zn": 2.87, "Ti–In": 2.89}, "neighbours": {"Ti": "10 Ti (1 at 2.52, 1 at 2.63 and 8 at 3.15 Å), 2 Zn at 2.87 Å and 2 In at 2.89 Å", "Zn": "12 Ti at 2.87 Å [icosahedron]", "In": "12 Ti at 2.89 Å [icosahedron]"}, "lowest_mixture_of_other_formulas": [{"formula": "Ti3In", "space_group": "I4/mmm", "share_of_atoms": 0.5, "formation_energy_eV_per_atom": -0.197, "structure_is_from": "the Materials Project"}, {"formula": "Ti2Zn", "space_group": "I4/mmm", "share_of_atoms": 0.375, "formation_energy_eV_per_atom": -0.18, "structure_is_from": "the Materials Project"}, {"formula": "Ti", "share_of_atoms": 0.125}], "energy_above_that_mixture_meV_per_atom": 28}, "structure": {"cell": {"a": 5.148}, "sites": [["Ti", "6f", 0.2447, 0, 0.5], ["Zn", "1a", 0, 0, 0], ["In", "1b", 0.5, 0.5, 0.5]], "relaxed_in": "r²SCAN", "before_relaxation": {"source": "a calculated one from the Open Quantum Materials Database", "space_group": "Pm-3", "cell": {"a": 5.133}, "sites": [["Ti", "6f", 0.2443, 0, 0.5], ["Zn", "1a", 0, 0, 0], ["In", "1b", 0.5, 0.5, 0.5]]}}, "notes_on_the_results": {"notes": ["The relaxed crystal is itself among the listed phases, one from OQMD.", "Only some starts reach its moments, and DFT often gives such a metal moments that the real one lacks, so this one's may not be real.", "In its magnetic order, a distortion strains the crystal by up to 0.2%, which is averaged out in the structure that is given."]}, "run_times": {"relaxation_and_ground_state": ["The learned potential PET-MAD, first guess at the structure, which DFT may not use (8 atoms): 10 s on 4 vCPUs (AMD EPYC).", "r²SCAN single point, 13 runs: from 7 s (8 atoms, 432 k-points, light settings) to 5.2 min (16 atoms, 432 k-points, spin-polarised) on 4 vCPUs, summing to 9.8 min.", "r²SCAN single point, 6 runs (spin-polarised, light settings): from 12 s (16 atoms, 6×6×6 k-mesh) to 19 s (8 atoms, 432 k-points) on 16 vCPUs (AMD EPYC), summing to 93 s.", "r²SCAN relaxation, 3 runs (5 steps): from 6 s (8 atoms, 250 k-points) to 5.6 min (16 atoms, 144 k-points, spin-polarised) on 4 vCPUs, summing to 6.0 min.", "r²SCAN relaxation (8 atoms, 250 k-points, spin-polarised, 4 steps): 9 s on 16 vCPUs (AMD EPYC).", "r²SCAN single point (16 atoms, 216 k-points, spin-polarised, light settings): 3.0 min on 16 vCPUs (AMD EPYC).", "r²SCAN single point with band energies (16 atoms, 432 k-points, bands at 154 k-points, spin-polarised): 2.9 min on 4 vCPUs (Intel Xeon 6975P-C).", "Together these used 2.5 vCPU-hours."]}}